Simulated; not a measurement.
{"material": "an amorphous solid of 48.8% N, 51.2% Si by atoms, at 3.1 g/cm³", "nominal_atomic_percent": {"N": 48.8, "Si": 51.2}, "how_its_cells_were_made": "Learned potentials (NEPs) cooled 6 melts of about 98 atoms (starting temperature 3600 to 4400 K) at 25 to 430 K/ps, at the stated density. Of several coolings of each, the amorphous one of lowest energy was annealed by the learned potential PET-MAD. The amorphous ones were 4 from NEP89 and 2 from the NEP fitted to PBEsol. VASP, in r²SCAN+rVV10 without spin, then relaxed each glass's atoms at 0 K. Springs hindered gas molecules from forming while it was hot. The density is an input. So fast a quench leaves far more dangling bonds than a real film has, and the composition may really crystallise or unmix.", "cell": "Number 6 of 6. One cell's values scatter about the glass's.", "atoms_in_the_cell": {"N": 48, "Si": 50}, "structure": {"method": "A learned potential's quench, last relaxed in r²SCAN+rVV10 by our DFT code.", "cubic_cell_side_angstrom": 10.361, "positions_angstrom": {"N": [[9.1, 4.75, 3.1], [0.34, 7.18, 7.43], [8.74, 9.51, 0.27], [2.11, 7.81, 9.48], [0.82, 1.39, 2.93], [1.33, 3.89, 4.03], [7.15, 5.46, 1.34], [6.91, 5.96, 4.19], [6.15, 0.68, 3.16], [2.04, 4.8, 6.62], [6.89, 0.21, 9.06], [9.11, 7.84, 5.35], [4.99, 1.48, 0.68], [4.79, 9.03, 0.48], [6.79, 7.63, 9.46], [8.93, 7.57, 2.87], [4.42, 9.75, 4.83], [3.4, 2.89, 2.36], [9.77, 1.58, 9.99], [7.7, 3.5, 6.69], [7.12, 0.8, 5.96], [5.75, 2.15, 8.16], [0.73, 9.93, 8.46], [9.74, 3.98, 8.47], [9.89, 5.02, 5.85], [2.67, 8.5, 6.84], [2.95, 0.79, 6.72], [5.12, 9.6, 7.48], [2.41, 5.4, 1.34], [4.82, 4.36, 0.6], [9.26, 2.53, 4.7], [9.5, 1.44, 7.24], [6.65, 8.62, 4.35], [0.97, 9.7, 1.01], [6.25, 3.45, 3.04], [8.15, 6.23, 7.44], [3.35, 0.04, 9.44], [6.82, 4.68, 9.04], [1.57, 2.16, 8.56], [8.64, 9.02, 7.8], [1.15, 9.16, 3.93], [4.06, 4.87, 4.23], [4.23, 2.04, 4.61], [8.52, 1.88, 2.16], [7.07, 2.66, 0.42], [1.72, 6.49, 4.94], [8.89, 10.29, 4.03], [3.27, 0.12, 2.36]], "Si": [[7.14, 10.24, 4.42], [5.24, 6.1, 4.77], [1.19, 7.99, 0.52], [10.25, 2.35, 8.48], [9.64, 6.74, 0.01], [4.44, 0.59, 3.67], [6.79, 1.99, 2.23], [9.53, 1.41, 3.45], [9.85, 6.16, 2.33], [1.68, 2.91, 2.65], [7.35, 4.85, 2.97], [0.87, 6.01, 6.32], [3.92, 0.08, 0.73], [1.36, 4.16, 0.73], [3.93, 5.87, 0.71], [8.85, 4.68, 7.15], [9.85, 10.14, 7.15], [3.53, 6.9, 9.06], [3.76, 9.66, 6.39], [6.73, 6.3, 8.37], [4.56, 3.38, 3.57], [4.47, 8.99, 9.05], [2.59, 3.29, 9.35], [1.5, 8.3, 7.98], [6.28, 3.71, 7.64], [7.86, 7.46, 4.22], [6.69, 7.11, 0.84], [6.15, 1.57, 9.75], [2.38, 7.82, 4.09], [6.23, 0.55, 7.45], [1.72, 6.69, 2.25], [1.55, 10.23, 2.59], [9.98, 4.08, 4.45], [7.74, 9.12, 9.26], [3.96, 2.9, 0.74], [8.35, 2.06, 6.09], [9.07, 7.56, 7.02], [3.15, 4.98, 7.89], [2.25, 0.64, 8.29], [4.74, 7.77, 1.72], [6.48, 4.33, 0.27], [8.85, 2.6, 0.65], [10.22, 10.31, 10.23], [4.79, 8.21, 4.05], [3.49, 2.33, 6.16], [2.45, 4.9, 4.9], [9.73, 4.56, 10.13], [5.13, 5.57, 6.97], [10.03, 9.25, 4.88], [8.51, 8.16, 1.34]]}}, "density": {"method": "It's an input.", "g_per_cm3": 3.1}, "pressure": {"method": "The static pressure at that density, in r²SCAN+rVV10 by our DFT code.", "known_error": "It was within 1.5 GPa of VASP's in 19 films. It depends on the quench, and isn't a prediction of a deposited film's stress.", "gpa": 7.1}, "thermal_conductivity": {"method": "Calculated by the harmonic theory of Allen and Feldman, in r²SCAN+rVV10 without spin, by our plane-wave PAW DFT code. That relaxed the cell's atoms again at its volume, to 0.003 eV/Å, and found its force constants by perturbation theory, at 500 eV and the k-point (¼, ¼, ¼). They were interpolated to 4×4×4 wavevectors, with the long-ranged forces of the Born charges. A mode's diffusivity sums its couplings to the others by the heat flux, and we gave that sum's delta function a Gaussian's standard deviation of 1.7 meV, which is four spacings of the lower half of the modes. The modes have Bose–Einstein statistics, and the structure is frozen at every temperature. Anharmonicity, the long free paths of sound waves, any electrons' heat and a film's interfaces are left out.", "known_error": "It failed its check, and can read far too low. For 17 films of silicon nitride, silicon and carbon at room temperature, it gave a median 0.7 of the measured value, and 0.4 to 1.0 for eight in ten. It told them apart no better than one constant does. Hydrogenated silicon came out at a third of the measured value, and a bulk diamond-like carbon at under a tenth. Three carbon films read 0.8 to 1.5 at room temperature, and 0.4 to 0.9 at 100 K.", "cautions": ["Some of these results are doubtful; see the notes after them."], "at_300_k_w_per_m_k": 1.31, "along_x_y_and_z_at_300_k_w_per_m_k": [1.26, 1.39, 1.29], "by_temperature_w_per_m_k": {"100 K": 0.494, "150 K": 0.798, "200 K": 1.03, "250 K": 1.19, "300 K": 1.31, "400 K": 1.47, "500 K": 1.56, "600 K": 1.62}, "notes_on_the_results": {"cautions": ["In this cell, halving or doubling the Gaussian changes the value at 100 K by 15%."]}}, "dielectric_response": {"method": "Perturbation theory in r²SCAN+rVV10 by our DFT code, on a shifted 2×2×2 mesh, with the ions' part from the harmonic modes at Γ. One soft mode can dominate that part in a cell.", "known_error": "These weren't checked against measurements, and defect levels in a quenched cell's gap can inflate them. In 16 cells the electronic constant was a median 7% above that of a method in VASP, and the static one 11%.", "electronic_dielectric_constant": 6.32, "static_dielectric_constant": 11.1, "mean_born_charges_e": {"N": -2.77, "Si": 2.66}}, "run_times": ["r²SCAN+rVV10 relaxation, perturbation theory with a field and Allen–Feldman sums in our DFT code (98 atoms): 647 s on 16 vCPUs (AMD EPYC)."]}